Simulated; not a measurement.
{"formula": "Zr3O3N2", "space_group": "Cmcm", "property": "point defect", "of": {"defect": "S on N's site"}, "method": {"name": "HSE06 supercell at one k-point, with the atoms held where r²SCAN left them after a search in PBEsol, and corrected for its size", "program": "VASP 6.6.1, with our DFT code for the band gap and the permittivities, and pydefect 0.10.1 for the correction"}, "notes": ["Charges from +1 to −3 were calculated, in a supercell of 80 atoms whose images lie 10.6 Å apart. There, at one mean-value k-point, away from Γ, VASP relaxed 20 defect structures with PBEsol, and then, with r²SCAN, the best at each charge that the defect held. A relaxation stops, often at its first step in the second functional, once it is predicted to gain under 4 meV more in the first or 8 meV in the second, and that gain is counted. One that runs out of steps may have up to 50 meV left. The size correction (after Kumagai and Oba) uses a static permittivity of 13 to 25 by axis.", "VASP then ran HSE06 on six of the defect's structures and on the perfect cell, with the atoms held. Those are the states that were stable in r²SCAN or might become so, and the hybrid hasn't tested any other charge. The valence-band top is the perfect cell's highest level, moved by r²SCAN's step from its k-point to the true top, and the gap of 4.1 eV is HSE06's by our DFT code.", "Each charge's spin was chosen at a k-point that splits degenerate levels, and in PBEsol unless another came close there, so a higher one may be the true one. Only the nearest neighbours are listed, so longer bonds may be left out.", "The remaining notes are on the crystal's structure and ground state.", "The gap in r²SCAN is typically 20 to 30% too narrow, by our tests."], "caution": "Some of these results are doubtful; see the notes after them.", "values": {"host_band_gap_eV": 4.08, "stable_charges": null, "transition_levels": [{"charges": "+1/-1", "above_valence_band_eV": null, "below_conduction_band_eV": null}, {"charges": "-1/-3", "above_valence_band_eV": null, "below_conduction_band_eV": null}]}, "structure": {"cell": {"a": 4.048, "b": 10.643, "c": 10.646}, "sites": [["Zr", "4c", 0, 0.1909, 0.25], ["Zr", "8f", 0, 0.1434, 0.5577], ["O", "4c", 0, 0.753, 0.25], ["O", "8f", 0, 0.0436, 0.1156], ["N", "8f", 0, 0.2987, 0.0789]], "relaxed_in": "r²SCAN", "starting_structure": "a calculated one from the Materials Project"}, "ground_state": {"method": "r²SCAN", "program": "our DFT code", "energy_above_hull_meV_per_atom": 7, "magnetic_order": "none"}, "notes_on_the_results": {"notes": ["As the Fermi level rises through the gap, the defect's charge seems to go from +1 to −1, then −3. (+1/−1) isn't settled: at a charge of 0, the study in r²SCAN, with self-interaction taken out, traps its electron, and the hybrid binds it less than that study does, and by under 0.6 eV if at all, on a structure from that study. Whatever that state's energy, the charges +1 and −1 cross 3.68 eV above the valence-band top and 0.40 eV below the conduction-band bottom, so the donor level is at least that deep. The charge of −1 may not be stable at all, since the state at a charge of 0 may lie lower. (−1/−3) isn't settled, and came out 3.74 eV above the valence-band top and 0.34 eV below the conduction-band bottom. It takes more than one electron at once (negative U), and there the charge −2 lies 0.42 eV higher.", "Counting from the valence-band top, the study from r²SCAN's energies, in the same gap, has (+1/−1) at 3.51 eV; (−1/−3) at 3.65 eV.", "At a charge of +1, it has 4 Zr at 2.41 to 2.75 Å and 2 O at 2.92 Å, where N had 4 Zr at 2.13 to 2.20 Å and 2 O at 2.77 Å, and lies 0.6 Å off the site. At a charge of −1, with two unpaired electrons and 80% of the atoms' spin on four Zr, it has 3 Zr at 2.52 to 2.66 Å and 4 O at 2.88 to 3.05 Å, where N had 4 Zr at 2.13 to 2.20 Å and 2 O at 2.77 Å (of which 1 Zr is now 3.97 Å away), and lies 1.7 Å off the site. At a charge of −3, it has 3 Zr at 2.57 to 2.70 Å and 2 O at 2.86 Å, where N had 4 Zr at 2.13 to 2.20 Å (of which 1 Zr is now 4.07 Å away), and lies 1.9 Å off the site.", "These further numbers aren't settled. A state at a charge of 0 isn't counted, since a carrier is bound less than in r²SCAN with its self-interaction taken out. If it is counted, then by HSE06's own states, at +1, 0, −1, −2 and −3, the metastable (+1/0) lies 0.20 eV below the conduction-band bottom.", "HSE06 often makes so wide a gap too narrow, by a few tenths of an eV or, in the widest, by over 2 eV, so levels may lie further from one edge or both than is given, and one just inside the true gap may be missed.", "Another form of this crystal is 4 meV per atom lower, so this one may be unstable to a distortion that this supercell can't hold."], "on_the_method": {"known_error": "Twenty donors' levels were 0.13 eV from measured ones on average, but the eight deeper than 0.1 eV were 0.3 off and the worst 1.2."}}, "run_times": {"this_property": ["Our DFT code, r²SCAN single point (16 atoms, 48 k-points): 5 s on 4 vCPUs (AMD EPYC 9R45).", "Our DFT code, HSE06 single point with band energies (16 atoms, 24 k-points, bands at 2 k-points): 43 s on 16 vCPUs (Intel Xeon).", "Our DFT code, r²SCAN single point with band energies (16 atoms, 96 k-points, bands at 4 k-points): 10 s on 4 vCPUs (AMD EPYC 9R45).", "Our DFT code, r²SCAN DFPT Γ-point phonons, permittivity and Born charges with their ground state (16 atoms, 48 k-points, further k-points of its own for the field's response): 45 s on 16 vCPUs (AMD EPYC).", "pydefect, finite-size charge corrections, 33 runs: 2 to 5 s each on 4 vCPUs, summing to 89 s.", "Its runs, timed or not, include those on the perfect crystal, and the semilocal search for the defect's structures."]}}